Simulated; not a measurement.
{"formula": "BaCaAl", "space_group": "I4mm", "property": "a calculation that gave no result", "of": {"calculation": "a core-hole calculation", "settings": {"element": "Al", "functional": "hse06"}}, "method": {"name": "a core-hole calculation in HSE06, for the crystal as relaxed in r²SCAN", "program": "dft"}, "caution": "The crystal's structure or ground state is in some doubt; see the notes after the results.", "structure": {"cell": {"a": 3.94, "c": 14.602}, "sites": [["Ba", "2a", 0, 0, 0], ["Ca", "2a", 0, 0, 0.2636], ["Al", "2a", 0, 0, 0.6531]], "relaxed_in": "r²SCAN", "starting_structure": "a calculated one from the Alexandria database"}, "ground_state": {"method": "r²SCAN", "program": "dft", "energy_above_hull_meV_per_atom": 75, "magnetic_order": "antiferromagnetic"}, "notes_on_the_results": {"notes": ["The DFT code gave no binding energy, since with the hole the supercell's moments or occupations changed by more than it allows for a hole.", "The remaining notes are on the crystal's structure and ground state.", "Only some starts reach its moments, and DFT often gives such a metal moments that the real one lacks, so this one's may not be real."]}, "run_times": {"this_calculation": ["HSE06 single point (6 atoms, 162 k-points, spin-polarised): 42 s on 16 vCPUs (AMD EPYC).", "HSE06 ΔSCF core-level binding energy from a ground state and a core-hole run, with its final state rejected (36 atoms, 3×3×3 k-mesh, spin-polarised): 2.2 h on 32 vCPUs (Intel Xeon).", "Together these used 72 vCPU-hours."]}}